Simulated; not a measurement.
{"fragment": "HCO", "formula": "CHO", "covered_by": "F*, 12 in the cell, or 11.6 a nm²", "face": "Ir(111)", "about": "Part of a network of reactions for the thermal atomic layer deposition of Ir on itself. The slab was cut from the crystal at rev-vdW-DF2's lattice (a = 3.859 Å), and is 11.1 Å thick, with its lowest 67% of atoms held. In rev-vdW-DF2's tests of this slab with Cl, CO and an adatom, a finer k-mesh than the energies' moved an energy of adsorption by up to 0.02 eV (1.0%), a wider cell (where the site was the same) by 0.05 eV (2.3%), and more held layers by 0.06 eV (2.9%), where the percentages are of those energies' mean size.", "method": "Plane-wave PAW DFT in our DFT code. rev-vdW-DF2 made the structures and vibrations, from starts that learned potentials proposed, and r²SCAN+rVV10, optB88-vdW and RPBE are single points on those structures. optB88-vdW is close kin to rev-vdW-DF2, so their agreement shows little. RPBE has no dispersion, so it binds large fragments too weakly, to the slab and to each other. A star marks what is adsorbed. Energies are electronic, with no zero-point energy unless they say so. PET-MAD ran with D3 dispersion. The slab is Ir96, with its lowest 64 atoms held, in a cell of 1.03 nm² by 27.5 Å, with a dipole correction. Its k-mesh is 2×2 shifted for structures and 3×3 shifted for energies, which are extrapolated from a Gaussian smearing of 0.2 eV. Each energy had a search for lower electronic states. rev-vdW-DF2's also tested for a magnet, and the other methods have spin only where it found one. In a bond or a structure the slab's atoms are marked (s) and the layer's (l), and z is from the slab's highest atom under the layer alone. Atoms count as bonded within 1.22 times the sum of their covalent radii plus 0.1 Å, and hollows of different stacking aren't told apart. Wavenumbers are with the slab held still, so by the reduced mass the stretch of a bond to one of its atoms is too low, by up to about half where that atom is much the lighter. The layer is held still too, so the stretch of a heavy atom's bond to one of its light atoms can be several times too low. The layer's copies are spectators, and whatever the equation names is added to them. Every structure has that same count, which stay whole on the slab but are arranged anew, and its energy is taken against the layer alone, as its own search arranged it, which needn't be the lowest way. What is added can squeeze the spectators into the rest of a small cell, which can cost more than on a wide face at this coverage. Only a metal atom that is added, bare or in a complex, may bond to spectators, and not if one of its ligands is their like. Any other bond to one counts as another species, and so as another step. Whether such a layer would form, or last at a process's temperature, isn't tested here.", "the_layer_alone_in_rev-vdW-DF2": {"copies_by_their_bonds": {"F to 1 Ir": 12}}, "known_errors": ["Against 9 binding energies of H, O and small molecules on Ru, Rh and Ir, derived from measurements, the mean absolute error was 0.33 eV (29% of the mean size) in rev-vdW-DF2, 0.49 (43%) in r²SCAN+rVV10, 0.33 (29%) in optB88-vdW and 0.29 (25%) in RPBE. In rev-vdW-DF2, all of them were too strong. RPBE's error is mostly that of NH₃ and two alkanes, which it binds too weakly or not at all. In rev-vdW-DF2, 7 differences between them of over 0.2 eV (0.61 on average) were 25% off, and 100% had the right sign. So rev-vdW-DF2 missed our pass mark (0.2 eV and 25%, with differences under 50% off and 85% right in sign). Trends between faces are barely tested. No measured case had a halogen, a precursor or a large ligand, or was on Mo or a compound.", "That check is of clean faces. Among spectators only two values were checked, water's binding among O on Ru and CO's barrier to burning among O on Rh (with 0.44 of a layer, against the measured 0.5), and the mean absolute error was 0.18 eV (20% of the mean size) in rev-vdW-DF2, 0.33 (37%) in r²SCAN+rVV10, 0.18 (21%) in optB88-vdW and 0.27 (30%) in RPBE. These are too few for a pass.", "A lower arrangement may exist. A fragment that is no step's reactant has seldom had such a start.", "Of 161 random states and tops on covered faces, a search twice as long from another seed found one lower by over 0.1 eV for 29 (18%), by 1.12 eV at most, and only a higher one for 25. It found one for 1 of the 2 that had none.", "In 14 random cases with no spin in the narrower cells, VASP's r²SCAN+rVV10 gave the saddles' heights over their two ends within 0.008 eV of this program's on average (1.0% of their mean size), and 0.04 eV at worst."], "search": "The learned potential PET-MAD relaxed 72 starts, and then 32 changes to the lowest. Some were set aside, as it bonded to a spectator (24 starts); it broke up (1 start). Another learned potential relaxed the lowest again. DFT relaxed 5 of the proposed structures.", "reaction": "CH4(g) + H2O(g) → HCO* + 2.5 H2(g)", "its_energy_eV": {"covered": {"rev-vdW-DF2": 0.81, "r²SCAN+rVV10": 0.84, "optB88-vdW": 0.73, "RPBE": 1.63, "range": "0.90 eV, 90% of their mean size (0.11 eV without RPBE)", "signs": "agree"}, "clean": {"rev-vdW-DF2": 1.14, "r²SCAN+rVV10": 1.19, "optB88-vdW": 1.09, "RPBE": 1.79}}, "rise_from_the_clean_face_eV": {"rev-vdW-DF2": -0.32, "r²SCAN+rVV10": -0.35, "optB88-vdW": -0.36, "RPBE": -0.15, "range": "0.21 eV, 71% of their mean size (0.04 eV without RPBE)", "signs": "agree"}, "in_rev-vdW-DF2": {"bonded": "C to 1 Ir; O to 1 Ir", "bonded_on_the_clean_face": "C to 1 Ir; O to 1 Ir", "bonds_to_the_slab_Å": {"C1–Ir(s)": [1.98], "O3–Ir(s)": [2.14]}, "own_bonds_Å": {"C1–H2": 1.11, "C1–O3": 1.25}, "bader_charge_e": -0.02, "bader_charges_e": {"C1": 0.74, "H2": 0.19, "O3": -0.96}, "work_function_eV": {"the_layer_alone": 8.29, "with_it": 7.92}, "wavenumbers_cm-1": "172 228 296 392 607 805 1160 1413 2937", "to_the_nearest_spectators_Å": ["C1–F(l) 2.59", "O3–F(l) 2.94", "C1–F(l) 3.00"], "structure_Å": "C1 0.00 0.00 1.90; H2 0.33 0.55 2.80; O3 -0.67 -1.05 2.02; Ir(s) 0.42 0.59 0.05; Ir(s) -0.91 -1.71 -0.01; F(l) 1.88 -1.77 1.88; F(l) -3.53 -1.68 1.90; F(l) -1.00 2.83 1.92"}, "run_times": ["a search for a fragment's layers with the learned potential PET-MAD (118 atoms): 2,085 s on 16 vCPUs (AMD EPYC).", "anneals by molecular dynamics, and relaxations with a learned potential, and not DFT (108 atoms): 127 s on one shared H100.", "relaxations with a learned potential, and not DFT, 2 runs (108 to 111 atoms): 1 s each on one shared H100.", "rev-vdW-DF2 relaxation of a slab in our DFT code, 9 runs (108 to 111 atoms): 71 to 192 s each on 16 vCPUs (AMD EPYC, Intel Xeon).", "rev-vdW-DF2 single point on a slab in our DFT code, with a search for lower electronic states, 3 runs (108 to 111 atoms): 63 to 504 s each on 16 vCPUs (AMD EPYC).", "a search for a fragment's poses with the learned potential PET-MAD (99 atoms): 181 s on 16 vCPUs (AMD EPYC).", "a search for a fragment's poses among spectators with the learned potential PET-MAD (111 atoms): 429 s on 16 vCPUs (AMD EPYC).", "r²SCAN+rVV10 single point on a slab in our DFT code, with a search for lower electronic states, 2 runs (108 to 111 atoms): 305 to 357 s each on 16 vCPUs (AMD EPYC).", "optB88-vdW single point on a slab in our DFT code, with a search for lower electronic states, 2 runs (108 to 111 atoms): 67 to 199 s each on 16 vCPUs (AMD EPYC, Intel Xeon).", "RPBE single point on a slab in our DFT code, with a search for lower electronic states, 2 runs (108 to 111 atoms): 52 to 92 s each on 16 vCPUs (AMD EPYC, Intel Xeon).", "rev-vdW-DF2 force constants of an adsorbate by finite differences in our DFT code (111 atoms): 669 s on 16 vCPUs (Intel Xeon)."]}